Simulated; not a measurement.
{"formula": "SrSn2Se4", "space_group": "Fdd2", "property": "relaxed structure and ground state", "method": {"name": "vdW-DF-cx", "program": "VASP 6.6.1", "in_general": "The crystal is relaxed with density functional theory in VASP, a plane-wave PAW code, using vdW-DF-cx, a nonlocal van der Waals functional, with spin. DFT starts from a learned potential's guess (PET-MAD or PET-OMat) where that lies near the starting structure, and from the starting structure too where the guess goes far. A few collinear magnetic orders are tried wherever a moment survives, and the relaxation keeps the starting symmetry unless such an order lowers it. All this is at 0 K, for perfectly ordered crystals, without zero-point energy, spin–orbit coupling or a Hubbard U. VASP gives the energies, forces and stresses, and our own optimiser moves the atoms and the cell, with the stress corrected for the finite cutoff."}, "structure": {"cell": {"a": 20.826, "b": 21.041, "c": 14.836}, "sites": [["Sr", "8a", 0, 0, 0], ["Sr", "8a", 0, 0, 0.4768], ["Sr", "16b", 0.0034, 0.2465, 0.9903], ["Sn", "16b", 0.058, 0.1264, 0.196], ["Sn", "16b", 0.0881, 0.3783, 0.2661], ["Sn", "16b", 0.1088, 0.373, 0.7704], ["Sn", "16b", 0.1112, 0.1246, 0.7505], ["Se", "16b", 0.0402, 0.3742, 0.5908], ["Se", "16b", 0.0232, 0.1216, 0.8706], ["Se", "16b", 0.0137, 0.1281, 0.3564], ["Se", "16b", 0.0285, 0.3765, 0.0779], ["Se", "16b", 0.1079, 0.2253, 0.6524], ["Se", "16b", 0.1077, 0.0246, 0.6508], ["Se", "16b", 0.1174, 0.2255, 0.1421], ["Se", "16b", 0.118, 0.0275, 0.1415]], "relaxed_in": "vdW-DF-cx", "starting_structure": "a measured one from the Crystallography Open Database", "before_relaxation": {"space_group": "Fdd2", "cell": {"a": 21.892, "b": 21.893, "c": 13.547}, "sites": [["Sr", "8a", 0, 0, 0], ["Sr", "8a", 0, 0, 0.4948], ["Sr", "16b", 0.0018, 0.2473, 0.9958], ["Sn", "16b", 0.0683, 0.1254, 0.2067], ["Sn", "16b", 0.0741, 0.3748, 0.2785], ["Sn", "16b", 0.1127, 0.3761, 0.7489], ["Sn", "16b", 0.114, 0.1246, 0.7488], ["Se", "16b", 0.0317, 0.3755, 0.6107], ["Se", "16b", 0.0337, 0.1231, 0.8794], ["Se", "16b", 0.0359, 0.127, 0.3844], ["Se", "16b", 0.0369, 0.3743, 0.0979], ["Se", "16b", 0.1205, 0.2153, 0.6332], ["Se", "16b", 0.121, 0.0355, 0.6299], ["Se", "16b", 0.1222, 0.2156, 0.1301], ["Se", "16b", 0.1227, 0.034, 0.1329]]}}, "values": {"volume_Å3_per_atom": 29.02, "density_g_per_cm3": 5.24, "formation_energy_eV_per_atom": -0.835, "band_gap_eV": 1.11, "least_direct_gap_eV": 1.15, "magnetic_order": "none"}, "measured": ["The calculation began from the structure of COD 4000406 (Assoud et al., Chemistry of Materials, 2004, doi:10.1021/cm0499242)."], "notes_on_the_results": {"notes": ["Relaxed SrSn₂Se₄: space group Fdd2, 56 atoms in the primitive cell, 29.02 Å³ per atom, 5.24 g/cm³", "Neighbours: Sr1 and Sr3 have 8 Se at 3.07 to 3.39 Å [distorted SrSe₈ triangular dodecahedron]. Sr2 has 8 Se at 3.06 to 3.46 Å. Sn1 and Sn4 have 4 Se at 2.55 to 2.57 Å [SnSe₄ tetrahedron, angles 101 to 119°]. Sn2 and Sn3 have 4 Se at 2.79 to 3.06 Å [SnSe₄, with angles of 85 to 136°; more Se from 3.55 Å]. Se1, Se4, Se5, Se7 and Se8 have 2 Sn (1 at 2.55 to 2.57 and 1 at 2.92 to 3.06 Å) and 2 Sr at 3.06 to 3.39 Å. Se2 and Se3 have 2 Sn at 2.55 to 2.85 Å (85 to 102° apart) and 2 Sr at 3.20 to 3.32 Å. Se6 has 2 Sn at 2.57 and 2.92 Å (78° apart) and 2 Sr at 3.24 and 3.46 Å. The shortest Sn–Sn distance is 3.44 Å and Sr–Sn 3.90 Å.", "DFT ends in this structure both from the starting structure and from a learned potential's guess.", "Formation energy: −0.835 eV per atom, from fcc Sr (space group Fm-3m), white Sn (space group I4_1/amd; vdW-DF-cx puts this form 56 meV per atom lower than grey Sn) and trigonal Se (space group P3_121).", "Magnetism: no moments survive from a start with parallel spins.", "Band gap (vdW-DF-cx): 1.11 eV, indirect, from a point near k = (0.35, 0, 0.31) to a point near k = (0, 0, 0.4). At their nearest, the two edges' k-points lie 0.11 Å⁻¹ apart. The least direct gap is 1.15 eV, at a point near k = (0.17, 0, 0.37). Here k is in the reciprocal axes of the conventional cell."]}, "run_times": {"this_calculation": ["The learned potential PET-MAD, first guess at the structure, which DFT may not use (56 atoms): 29 s on 4 vCPUs (AMD EPYC).", "VASP, vdW-DF-cx single point, 3 runs (56 atoms): from 12 min (4 k-points, spin-polarised, light settings) to 20 min (16 k-points) on 32 vCPUs (AMD EPYC), summing to 49 min.", "The learned potential PET-OMat, finite-difference Hessian to precondition DFT's relaxation, 3 runs (56 atoms): 19 to 29 s each on 4 vCPUs (AMD EPYC), summing to 67 s.", "VASP, vdW-DF-cx relaxation, 2 runs (56 atoms, 4 k-points): 27 min (3 steps) and 75 min (8 steps) on 32 vCPUs.", "VASP, vdW-DF-cx relaxation, unconverged (56 atoms, 4 k-points, 26 steps): 3.5 h on 32 vCPUs (AMD EPYC).", "VASP, vdW-DF-cx single point with band energies (56 atoms, 2×2×2 k-mesh, bands at 101 k-points): 2.9 h on 32 vCPUs (AMD EPYC).", "Together these used 284 vCPU-hours."]}}